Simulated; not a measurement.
{"formula": "BiAsSe3", "space_group": "P2_1/m", "property": "Seebeck coefficient against doping and temperature", "of": {"carriers": "electrons"}, "method": {"name": "Boltzmann equation at a constant relaxation time, on HSE06's bands with spin–orbit coupling, as our own script fitted them to its levels and r²SCAN's", "program": "The DFT code and BoltzTraP2 26.3.1", "known_error": "In our tests on 16 doped crystals with gaps under 1 eV in r²SCAN, it missed 66 measured coefficients by 20 μV/K in the median, and nine in ten by under 70. Our checks add no k-points between the lines that a note describes, so a value can occasionally be off by several times what they show, above all where many bands cross near an edge, as in a supercell."}, "notes": ["Each mass is that of one parabolic band with as many electrons and the same conductivity or Seebeck coefficient. Those are of the electrons alone, and count the undoped crystal's own among them.", "The values without an axis are for grains of all orientations side by side. In so low a symmetry the axes are the conductivity's principal ones, which are found anew at each doping and temperature.", "While one sign of carrier conducts, the coefficient depends on how the relaxation time changes with energy, and not on its length. The second set of values has scattering in proportion to the density of states, which in doped crystals missed measurements by more, nearly always falling short, and sometimes had the wrong sign.", "Doping only moves the Fermi level in the static crystal's bands, which is crude at 10²¹ per cm³. Phonon drag and polarons are left out, and whether the crystal can be so doped or so heated isn't calculated.", "The remaining notes are on the crystal's structure and ground state.", "Without spin–orbit coupling, the gap in r²SCAN+rVV10 of a compound of Pb, Bi or Po can be far wider than the real one, as it is in PbTe and Bi₂Te₃.", "With spin–orbit coupling a gap in r²SCAN+rVV10 is usually too narrow, so it needn't be nearer the real one than the gap without."], "caution": "Some of these results are doubtful; see the notes after them.", "values": {"net_doping_per_cm3": [1e+18, 1e+19, 1e+20, 1e+21], "seebeck_coefficient_microvolt_per_K": {"300 K": [-382, -194, -81, -33], "600 K": [-497, -313, -157, -68], "900 K": [-188, -369, -222, -100]}, "seebeck_coefficient_with_scattering_by_density_of_states_microvolt_per_K": {"300 K": [-329, -137, -1, 23], "600 K": [-414, -221, -50, 13], "900 K": [-332, -282, -106, -8]}, "seebeck_coefficient_by_axis_microvolt_per_K": {"best conducting": {"300 K": [-384, -196, -82, -5], "600 K": [-496, -308, -146, -31], "900 K": [-234, -357, -198, -63]}, "second": {"300 K": [-384, -196, -91, -64], "600 K": [-516, -341, -197, -110], "900 K": [-96, -404, -278, -143]}, "third": {"300 K": [-368, -176, -43, -91], "600 K": [-473, -296, -162, -124], "900 K": [-109, -376, -262, -143]}}, "conductivity_over_relaxation_time_1e18_per_ohm_m_s": {"300 K": [0.089, 0.85, 6.1, 25], "600 K": [0.065, 0.62, 4.9, 23], "900 K": [0.16, 0.46, 3.8, 22]}, "conductivity_over_relaxation_time_by_axis_1e18_per_ohm_m_s": {"best conducting": {"300 K": [0.2, 1.9, 14, 42], "600 K": [0.15, 1.4, 11, 39], "900 K": [0.32, 0.98, 7.9, 35]}, "second": {"300 K": [0.043, 0.42, 3.1, 25], "600 K": [0.035, 0.33, 2.9, 24], "900 K": [0.12, 0.3, 2.6, 23]}, "third": {"300 K": [0.025, 0.24, 1.1, 7.6], "600 K": [0.016, 0.15, 1.0, 7.7], "900 K": [0.045, 0.11, 0.91, 7.5]}}, "undoped_seebeck_coefficient_microvolt_per_K": {"300 K": -430, "600 K": -178, "900 K": -85}, "undoped_seebeck_coefficient_with_scattering_by_density_of_states_microvolt_per_K": {"300 K": -1022, "600 K": -500, "900 K": -313}, "undoped_seebeck_coefficient_by_axis_microvolt_per_K": {"best conducting": {"300 K": -608, "600 K": -279, "900 K": -143}, "second": {"300 K": null, "600 K": 58, "900 K": 28}, "third": {"300 K": -302, "600 K": -43, "900 K": -11}}, "undoped_conductivity_over_relaxation_time_1e18_per_ohm_m_s": {"300 K": 5.6e-06, "600 K": 0.0097, "900 K": 0.15}, "undoped_conductivity_over_relaxation_time_by_axis_1e18_per_ohm_m_s": {"best conducting": {"300 K": 1.1e-05, "600 K": 0.02, "900 K": 0.28}, "second": {"300 K": 3.7e-06, "600 K": 0.0068, "900 K": 0.12}, "third": {"300 K": 1.8e-06, "600 K": 0.0028, "900 K": 0.043}}, "undoped_carriers_of_each_sign_per_cm3": {"300 K": 43000000000000.0, "600 K": 9.9e+16, "900 K": 2.1e+18}, "fermi_level_above_the_conduction_band_bottom_eV": {"300 K": [-0.05, 0.02, 0.14, 0.33], "600 K": [-0.17, -0.05, 0.1, 0.31], "900 K": [-0.26, -0.15, 0.04, 0.29]}, "conductivity_mass_in_electron_masses": {"300 K": [0.32, 0.33, 0.46, 1.1], "600 K": [0.44, 0.45, 0.57, 1.2], "900 K": [0.64, 0.65, 0.74, 1.3]}, "seebeck_mass_in_electron_masses": {"300 K": [0.42, 0.42, 0.61, 1.1], "600 K": [0.55, 0.57, 0.7, 1.2], "900 K": [0.74, 0.75, 0.83, 1.2]}, "highest_power_factor_over_relaxation_time_1e10_W_per_m_K2_s": {"300 K": 4.3, "600 K": 13, "900 K": 23}, "doping_at_that_power_factor_per_cm3": {"300 K": 2e+20, "600 K": 2e+20, "900 K": 5e+20}, "seebeck_coefficient_at_that_power_factor_microvolt_per_K": {"300 K": -68, "600 K": -118, "900 K": -134}, "with_a_coefficient_of_at_least_100_microvolt_per_K": {"highest_power_factor_over_relaxation_time_1e10_W_per_m_K2_s": {"300 K": 3.7}, "doping_at_that_power_factor_per_cm3": {"300 K": 5e+19}, "seebeck_coefficient_at_that_power_factor_microvolt_per_K": {"300 K": -100}}, "gap_of_these_bands_eV": 0.67}, "structure": {"cell": {"a": 7.271, "b": 4.131, "c": 10.79, "beta": 108.06}, "sites": [["Bi", "2e", 0.2299, 0.25, 0.4986], ["As", "2e", 0.6315, 0.25, 0.14], ["Se", "2e", 0.0034, 0.25, 0.666], ["Se", "2e", 0.3005, 0.25, 0.0021], ["Se", "2e", 0.5091, 0.25, 0.3353]], "relaxed_in": "r²SCAN+rVV10", "starting_structure": "a calculated one from the Alexandria database"}, "ground_state": {"method": "r²SCAN+rVV10", "program": "dft", "energy_above_hull_meV_per_atom": 133, "magnetic_order": "none"}, "notes_on_the_results": {"notes": ["The bands are r²SCAN's, corrected by a fit to HSE06's own levels at 48 k-points. Near the edges the fit misses a point that is left out of it by about 10 meV, on average.", "The bands have a gap of 0.67 eV, against a gap of 0.44 eV in r²SCAN with spin–orbit coupling. HSE06 was made self-consistent on a thin k-mesh, which can widen a narrow gap by about 0.05 eV.", "Within 0.3 eV of their bottom, the conduction bands have minima at the zone-boundary point k = (0.5, 0, −0.5) (one valley) and at Γ (one valley, 0.24 eV higher). Here k is in the reciprocal axes of the conventional cell. Valleys with a barrier of under 15 meV between them count as one. Where two bands cross, the interpolation can make the crossing look like a valley.", "The sums count the calculated bands' states within 1.2 eV of the band edges, with BoltzTraP2's limit on the Fermi function's argument (fd._FD_XMAX) set to 60. For the second set, our script finds the mean squared velocity at each energy in bins of 0.005 meV, on up to eight randomly shifted k-meshes.", "BoltzTraP2 interpolated the bands from 2,386 k-points that symmetry leaves distinct, and misses further points near the edges by about 1 meV. The crystal's lattice planes lie up to 10.3 Å apart, so each k-point near a band edge was put on a line of 16 across the zone, at right angles to those planes. As a check, the sums were repeated with lines of half as many, and with a Fourier series that is smoother from one line to the next, each time with other random shifts. That changes the given tables of Seebeck coefficients and conductivities by 3% or less, with a coefficient's size taken as at least 86 μV/K and at most 500. Any that it changes by over 5%, or doesn't give, is null, as is an axis's coefficient wherever its conductivity is. So is any mass or power factor that rests on one, or itself changes by over 10%, or whose best doping isn't settled.", "The undoped crystal's own electrons and holes change the coefficient by 10 μV/K or more up to 10¹⁹ per cm³ at 900 K, and the second set's often at heavier doping and lower temperature too. Those values hang on the gap, and on giving electrons and holes the same relaxation time.", "The undoped values hang on the gap, and the coefficient above all on the assumption that electrons and holes have the same relaxation time. At 300 and 600 K they hold only for a perfect crystal, since a real one's defects can outnumber so few carriers.", "The highest power factor is sought among the dopings of 10¹⁷ to 10²¹ per cm³ that give the coefficient the carriers' own sign, and leave the Fermi level within 0.5 eV of the gap. At 300 K its coefficient is under 100 μV/K in size, so the carriers' own conduction of heat would leave a poor thermoelectric."]}, "run_times": {"this_property": ["r²SCAN single point, 2 runs (10 atoms): 9 s (36 k-points) and 18 s (120 k-points) on 4 vCPUs (AMD EPYC).", "r²SCAN single point with band energies, 2 runs (10 atoms, 80 k-points): 14 s (bands at 54 k-points) and 16 s (bands at 149 k-points) on 16 vCPUs (AMD EPYC).", "r²SCAN single point with band energies (10 atoms, 80 k-points, bands at 15 k-points): 17 s on 4 vCPUs (AMD EPYC).", "r²SCAN+SOC single point with band energies, 10 runs (10 atoms, 60 k-points): from 9 s (bands at 6 k-points) to 1.7 min (bands at 88 k-points) on 16 vCPUs, summing to 6.7 min.", "Gaussian-process model of a hybrid's correction to the bands, 4 runs: 1 s each on 4 vCPUs (AMD EPYC), summing to 4 s.", "HSE06+SOC single point with band energies, 3 runs (10 atoms, 12 k-points, light settings): from 68 s to 2.8 min (both of those: bands at 12 k-points) on 16 vCPUs, summing to 6.7 min.", "r²SCAN+SOC single point with band energies, 20 runs (10 atoms, 60 k-points): from 79 s to 2.8 min (both of those: bands at 96 k-points) on 16 vCPUs (Intel Xeon), summing to 40 min.", "BoltzTraP2, band interpolation and Boltzmann transport, 3 runs (10 atoms, 7 bands): from 40 s (1,463 irreducible k-points) to 68 s (2,386 irreducible k-points) on 4 vCPUs (Intel Xeon), summing to 2.5 min.", "BoltzTraP2, band interpolation and search for valleys (10 atoms, 7 bands, 468 irreducible k-points): 12 s on 4 vCPUs (Intel Xeon).", "Together these used 14 vCPU-hours."]}}